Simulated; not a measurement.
{"formula": "Ca5MgZn2", "space_group": "I4/mcm", "property": "surface energy and work function", "of": {"face": "(0 0 1)", "terminations": ["Mg, with 2 Ca at 1.65 Å beneath it as cut", "2 Ca, with CaZn2 at 2.11 Å beneath it as cut"]}, "method": {"name": "r²SCAN on a slab", "program": "dft", "known_error": "In our r²SCAN tests, work functions were 0.2 eV too low on average and up to 0.7 (37 faces of 16 crystals), and five elements' mean surface energies within 21% of measurement; compounds' are untested."}, "notes": ["The surface stress is rough: in our test on one face of a metal, it went from 0.8 to 1.9 N/m with the mesh and the thickness.", "The cut breaks 14.9 Ca–Mg (3.47 to 3.77 Å) and 6.0 Ca–Ca (3.83 Å) bonds per nm², for the two new faces together.", "The slab's two sides differ, so its energy and stress are their means, and any pair of numbers is in the order of the terminations.", "The slab is bare and stoichiometric. A learned potential (PET-OMat) chose its cut and starting positions, from which r²SCAN relaxed it, with its middle held. A reconstruction may have been missed, and no other thickness was tried."], "values": {"mean_surface_energy_J_per_m2": 0.57, "work_function_eV": [3.31, 2.74], "mean_tensile_surface_stress_averaged_over_directions_N_per_m": 0.1, "outer_atoms_move_out_from_slab_middle_A": [{"Mg": -0.21}, {"Ca": -0.06}]}, "structure": {"cell": {"a": 8.185, "c": 15.062}, "sites": [["Ca", "4c", 0, 0, 0], ["Ca", "16l", 0.1667, 0.6667, 0.1401], ["Mg", "4a", 0, 0, 0.25], ["Zn", "8h", 0.3833, 0.8833, 0]], "relaxed_in": "r²SCAN", "starting_structure": "a calculated one from the Alexandria database", "slab": {"atoms": 32, "thickness_A": 15.1, "surface_cell": {"a": 8.18, "b": 8.18, "gamma": 90.0}}}, "ground_state": {"method": "r²SCAN", "program": "dft", "energy_above_hull_meV_per_atom": 5, "magnetic_order": "none"}, "notes_on_the_results": {"notes": ["Another cut of this face gives 0.55 J/m²."]}, "run_times": {"this_property": ["The learned potential PET-OMat, first guess at the structure, which DFT may not use (16 atoms): 7 s on 4 vCPUs (Intel Xeon).", "The learned potential PET-OMat, screening and relaxations of candidate slabs, 3 runs (at most 112 atoms): from 52 s (1 face) to 5.4 min (13 faces) on 16 vCPUs (AMD EPYC), summing to 7.4 min.", "r²SCAN relaxation in a fixed cell, 7 runs (cell with vacuum): from 48 s (32 atoms, 25 k-points, 4 steps) to 5.7 min (64 atoms, 12 k-points, 4 steps) on 16 vCPUs (Intel Xeon), summing to 13 min.", "r²SCAN single point, 11 runs: from 38 s (32 atoms, 49 k-points, cell with vacuum) to 3.4 min (64 atoms, 24 k-points, cell with vacuum) on 16 vCPUs (Intel Xeon), summing to 16 min.", "Together these used 9.8 vCPU-hours.", "These runs were for 7 cuts of its faces together."]}}